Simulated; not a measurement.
{"fragment": "EtCpH", "formula": "C7H10", "abbreviations": {"EtCpH": "1-ethylcyclopentadiene, C7H10"}, "face": "CoSi₂(110)", "about": "Part of a network of reactions for the thermal atomic layer deposition of CoSi2 on itself. The slab was cut from the crystal at rev-vdW-DF2's lattice (a = 5.349 Å), and is 7.6 Å thick, with its lowest 60% of atoms held and Co and Si outermost. In rev-vdW-DF2 its surface energy is 16% above that of the lowest face that was tried, (111), at chemical potentials midway between those of the film's equilibria with its two neighbouring solids. In rev-vdW-DF2's tests of this slab with Cl, CO and an adatom, a finer k-mesh than the energies' moved an energy of adsorption by up to 0.03 eV (1.8%), a wider cell (where the site was the same) by 0.02 eV (1.3%), and more held layers by 0.03 eV (1.8%), where the percentages are of those energies' mean size.", "method": "Plane-wave PAW DFT. rev-vdW-DF2 made the structures and vibrations, from starts that learned potentials proposed, and r²SCAN+rVV10, optB88-vdW and RPBE are single points on those structures. optB88-vdW is close kin to rev-vdW-DF2, so their agreement shows little, and RPBE has no dispersion, so it binds large fragments too weakly. A star marks what is adsorbed. Each fragment is alone in its cell on a clean face, where a film that grows is crowded and rough. Energies are electronic, with no zero-point energy unless they say so. The slab is Co30Si60, with its lowest 54 atoms held, in a cell of 1.21 nm² by 25 Å, with a dipole correction. Its k-mesh is 2×2 shifted for structures and 3×3 shifted for energies, which are extrapolated from a Gaussian smearing of 0.2 eV. Each energy had a search for lower electronic states. rev-vdW-DF2's also tested for a magnet, and the other methods have spin only where it found one. Free molecules and solids were relaxed in rev-vdW-DF2 too, in cells and meshes of their own, and each method has one cutoff for them and the slab. Atoms count as bonded within 1.22 times the sum of their covalent radii plus 0.1 Å, and hollows of different stacking aren't told apart. Wavenumbers are with the slab held still, so by the reduced mass the stretch of a bond to one of its atoms is too low, by up to about half where that atom is much the lighter.", "search": "The learned potential PET-MAD relaxed 112 starts, which were made by docking it at random sites. It then tried 96 changes to the lowest. Another learned potential relaxed 144 more starts. DFT relaxed 5 of the proposed structures.", "known_errors": ["Against 9 binding energies of H, O and small molecules on Ru, Rh and Ir, derived from measurements, the mean absolute error was 0.33 eV (29% of the mean size) in rev-vdW-DF2, 0.49 (43%) in r²SCAN+rVV10, 0.33 (29%) in optB88-vdW and 0.29 (25%) in RPBE. In rev-vdW-DF2, all of them were too strong. RPBE's error is mostly that of NH₃ and two alkanes, which it binds too weakly or not at all. In rev-vdW-DF2, 7 differences between them of over 0.2 eV (0.61 on average) were 25% off, and 100% had the right sign. So rev-vdW-DF2 missed our pass mark (0.2 eV and 25%, with differences under 50% off and 85% right in sign). Trends between faces are barely tested. No measured case had a halogen, a precursor or a large ligand, or was on Mo or a compound.", "A random 75 early fragments were searched again, about three times as hard and from another seed. In rev-vdW-DF2 that found a state over 0.1 eV lower (3% of a mean formation energy) in 6 of them, by at most 0.8 eV. The larger ones among them had had about 50 to 65 starts on PET-MAD, where later ones have 112."], "first_starts_that_became_something_else_on_PET-MAD": {"[CH3][CH2][C]12[CH][CH]1[CH][CH2]2*": 1}, "adsorption_energy_eV": {"reaction": "EtCpH(g) → EtCpH*", "rev-vdW-DF2": -1.6, "r²SCAN+rVV10": -1.93, "optB88-vdW": -1.61, "RPBE": 0.16, "range": "2.09 eV, 158% of their mean size (0.33 eV without RPBE)", "signs": "differ, but only by RPBE's"}, "formation_energy_eV": {"reaction": "7 CH4(g) → EtCpH* + 9 H2(g)", "rev-vdW-DF2": 5.5, "r²SCAN+rVV10": 6.09, "optB88-vdW": 5.47, "RPBE": 8.11, "range": "2.64 eV, 42% of their mean size (0.62 eV without RPBE)", "signs": "agree"}, "desorption": {"about": "Whole, by detailed balance with an ideal gas, assuming that every collision sticks with no barrier, on 15 sites a nm². It may react sooner. The adsorbate's atoms vibrate harmonically on a rigid slab, with imaginary modes and those under 50 cm⁻¹ raised to that, which understates the entropy of what is loosely bound.", "°C": [200, 300, 400], "rev-vdW-DF2_zero_point_change_on_adsorbing_eV": 0.01, "free_energy_of_adsorption_at_10_Pa_eV": {"rev-vdW-DF2": [-0.06, 0.26, 0.59], "r²SCAN+rVV10": [-0.39, -0.06, 0.26], "optB88-vdW": [-0.07, 0.25, 0.58]}, "log10_rate_constant_per_s": {"rev-vdW-DF2": [3.3, 6.2, 8.2], "r²SCAN+rVV10": [-0.2, 3.3, 5.8], "optB88-vdW": [3.2, 6.1, 8.2], "range": [3.5, 2.9, 2.4]}, "unbound_at_this_structure_or_too_weakly_bound_for_a_rate_in": ["RPBE"]}, "in_rev-vdW-DF2": {"bonded": "C to 1 Si (×4)", "bonds_to_the_slab_Å": {"C8–Si(s)": [1.99], "C9–Si(s)": [1.95], "C11–Si(s)": [1.95], "C13–Si(s)": [1.96]}, "own_bonds_Å": {"C1–C5": 1.52, "C5–C8": 1.54, "C8–C9": 1.55, "C9–C11": 1.58, "C11–C13": 1.54, "C8–C15": 1.55, "C13–C15": 1.54}, "bader_charge_e": -2.25, "bader_charges_e": {"C1": 0.02, "C5": 0.05, "C8": -0.53, "C9": -0.59, "C11": -0.58, "C13": -0.57, "C15": 0.01}, "work_function_eV": {"clean": 5.09, "with_it": 4.4}, "largest_move_of_a_slab_atom_Å": 0.6, "wavenumbers_cm-1": "98 121 172 195 224 238 277 308 382 435 470 525 590 651 700 746 817 853 885 909 926 985 1004 1033 1034 1059 1076 1085 1120 1156 1164 1205 1223 1249 1262 1306 1344 1380 1417 1426 1430 2739 2761 2871 2881 2896 2922 2924 2946 2965 3013", "poses_and_their_eV_above_it_on_the_structures_mesh": [["C to 1 Si (×4)", 0.0], ["C to 1 Si (×4)", 0.09], ["C to 1 Co; C to 1 Co and 1 Si (×2); C to 1 Si", 0.37], ["C to 1 Co (×2); C to 1 Co and 1 Si (×2)", 0.37]], "structure_Å": "C1 0.00 0.00 3.01; H2 0.46 0.95 3.33; H3 0.18 -0.75 3.79; H4 0.57 -0.35 2.12; C5 -1.49 0.13 2.71; H6 -2.03 0.32 3.66; H7 -1.87 -0.84 2.33; C8 -1.90 1.25 1.74; C9 -3.43 1.23 1.52; H10 -3.91 0.71 2.38; C11 -3.94 2.73 1.52; H12 -4.61 2.85 2.39; C13 -2.68 3.61 1.69; H14 -2.88 4.45 2.37; C15 -1.60 2.67 2.27; H16 -0.56 3.02 2.07; H17 -1.68 2.66 3.37; Si(s) -1.00 0.97 -0.02; Si(s) -3.87 0.12 -0.02; Si(s) -4.99 3.32 -0.02; Si(s) -2.21 4.45 -0.01"}, "run_times": ["a search for a fragment's poses with the learned potential PET-MAD (107 atoms): 885 s on 16 vCPUs (AMD EPYC).", "relaxations with a learned potential, and not DFT (107 atoms): 31 s on one shared H100.", "rev-vdW-DF2 relaxation of a slab, 6 runs (90 to 107 atoms): 25 to 638 s each on 16 vCPUs (AMD EPYC, Intel Xeon).", "rev-vdW-DF2 single point on a slab, with a search for lower electronic states, 3 runs (90 to 107 atoms): 59 to 470 s each on 16 vCPUs (AMD EPYC, Intel Xeon).", "r²SCAN+rVV10 single point on a slab, with a search for lower electronic states, 2 runs (90 to 107 atoms): 132 to 186 s each on 16 vCPUs (AMD EPYC).", "optB88-vdW single point on a slab, with a search for lower electronic states, 2 runs (90 to 107 atoms): 70 to 154 s each on 16 vCPUs (AMD EPYC, Intel Xeon).", "RPBE single point on a slab, with a search for lower electronic states, 2 runs (90 to 107 atoms): 38 to 41 s each on 16 vCPUs (AMD EPYC).", "rev-vdW-DF2 force constants of an adsorbate by finite differences in the DFT code, 3 runs (107 atoms): 780 to 1,229 s each on 16 vCPUs (AMD EPYC, Intel Xeon)."]}